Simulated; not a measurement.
{"formula": "SrBe3O4", "space_group": "P-62c", "property": "doping limits", "method": {"name": "r²SCAN supercells of the charged native defects, at one k-point, corrected for their size, and set against HSE06's band edges", "program": "VASP 6.6.1, with our DFT code for the band edges and the permittivity, and pydefect 0.10.1 for the correction", "known_error": "Where two crystals' limits differed by 0.75 eV or more, the one with the lower value had reached the higher measured carrier density in 26 of 26 p-type pairs, mostly against three oxides, and 36 of 47 n-type ones, and in wide gaps the limits can be too hopeful by 0.7 eV or more."}, "notes": ["The limits are from vacancies of Sr, Be and O; interstitial Sr, Be and O; the antisites O on Sr, O on Be, Sr on O and Be on O. Net charges are in brackets, with any spin. With its electrons paired, each is taken at its usual charges, or, if it has none, at growing charges of both signs, up to one that is too great for it, and beyond 4 only as far as its ions' full charges lead. Unpaired electrons are tried where one of those states has a level for them. A listed state needn't be the defect's stable one anywhere in the gap, and at a high charge may include carriers that the host traps beside it. The supercell has 112 atoms, and its images lie 10.0 Å apart. There, at one mean-value k-point, away from Γ, VASP relaxed 78 defect structures with PBEsol, and then, with r²SCAN, each defect's best at each charge that it held. A relaxation stops, often at its first step in the second functional, once it is predicted to gain under 4 meV more in the first or 8 meV in the second, and that gain is counted. One that runs out of steps may have up to 50 meV left. The size correction (after Kumagai and Oba) uses a static permittivity of 8.0 to 8.8 by axis.", "A limit is the Fermi level at which the first of these native defects costs nothing, and says nothing of whether a dopant dissolves or is shallow.", "The remaining notes are on the crystal's structure and ground state.", "The gap in r²SCAN is typically 20 to 30% too narrow, by our tests."], "caution": "Some of these results are doubtful; see the notes after them.", "values": {"host_band_gap_eV": 5.72, "p_type_limit_above_valence_band_eV": 0.67, "n_type_limit_below_conduction_band_eV": 0.31, "growth_for_these_limits": "the best for each doping", "are_only_lower_bounds": true}, "structure": {"cell": {"a": 4.587, "c": 8.917}, "sites": [["Sr", "2c", "1/3", "2/3", 0.25], ["Be", "2a", 0, 0, 0], ["Be", "4f", "1/3", "2/3", 0.5711], ["O", "2d", "2/3", "1/3", 0.25], ["O", "6g", 0.3344, 0, 0]], "relaxed_in": "r²SCAN", "starting_structure": "a measured one from the Crystallography Open Database"}, "ground_state": {"method": "r²SCAN", "program": "our DFT code", "energy_above_hull_meV_per_atom": 0, "magnetic_order": "none"}, "notes_on_the_results": {"notes": ["Aligned by the mean electrostatic potential, HSE06's valence-band top lies 0.81 eV below r²SCAN's, and its conduction-band bottom 0.27 eV above r²SCAN's, whose gap is 4.65 eV with the supercell's settings. The chemical potentials are bounded by the crystal's competing phases, calculated in our DFT code with r²SCAN at 0 K, and by O₂ at 1000 K and 1 bar, with free energies from CODATA and the NIST-JANAF tables. Any lower form of its own formula is ignored.", "p-type limit: 0.67 eV, counted from the valence-band top into the gap. With the Fermi level there, the O vacancy (2+) costs nothing. This is in the growth that favours p-type doping most, with chemical potentials, counted from the elements at 0 K, of −4.94 eV for Sr, −4.86 eV for Be and −1.10 eV for O, in equilibrium with O₂ gas at 1000 K and 1 bar and solid BeO from the Materials Project.", "In that growth, with the Fermi level at the valence-band top, the formation energies, in the order in which the donors would pin it, are −1.34 eV for the O vacancy (2+), −0.34 eV for interstitial Sr (2+), 0.15 eV for Sr on O (4+), 0.15 eV for Be on O (4+), 0.75 eV for interstitial Be (2+), 2.62 eV for Sr on O (3+, spin 1/2), 2.97 eV for Be on O (3+, spin 1/2), 3.08 eV for O on Be (2+), 1.98 eV for the O vacancy (+, spin 1/2), 5.62 eV for Sr on O (2+), 5.72 eV for Be on O (2+), 3.11 eV for O on Be (+, spin 1/2), 3.91 eV for interstitial Sr (+, spin 1/2), 5.13 eV for interstitial Be (+, spin 1/2), 5.65 eV for O on Sr (+, spin 1/2) and 10.09 eV for Be on O (+, spin 1/2). Around the O vacancy (2+), its 2 nearest Be (at first 1.59 Å away) move about 0.3 Å outwards.", "n-type limit: 0.31 eV, counted from the conduction-band bottom into the gap. With the Fermi level there, interstitial O (2−) costs nothing. This is in the growth that favours n-type doping most, with chemical potentials, counted from the elements at 0 K, of −0.02 eV for Sr, −0.06 eV for Be and −5.93 eV for O, in equilibrium with solid SrBe₁₃ from the Materials Project and solid SrO from the Materials Project.", "In that growth, with the Fermi level at the conduction-band bottom, the formation energies, in the order in which the acceptors would pin it, are −0.63 eV for interstitial O (2−), 0.70 eV for the Sr vacancy (2−), 2.29 eV for O on Sr (4−), 1.15 eV for the Be vacancy (2−), 2.73 eV for O on Be (4−), 4.50 eV for O on Sr (3−, spin 1/2), 6.02 eV for Be on O (4−), 4.73 eV for Be on O (3−, spin 1/2), 4.76 eV for O on Be (3−, spin 1/2), 4.26 eV for Be on O (2−), 2.89 eV for interstitial O (−, spin 1/2), 7.41 eV for O on Be (2−), 7.64 eV for O on Sr (2−), 3.99 eV for Be on O (−, spin 1/2), 5.07 eV for the Be vacancy (−, spin 1/2), 5.75 eV for the Sr vacancy (−, spin 1/2), 10.90 eV for O on Be (−, spin 1/2) and 12.59 eV for O on Sr (−, spin 1/2). Where a defect costs more at a greater charge, by these energies it never takes that charge with the Fermi level in the gap. For a lower form of O on Be (4−) there is only a rough estimate from PBEsol, by which it would pin the Fermi level later. Interstitial O (2−) has 2 Be at 1.67 Å and 3 Sr at 2.49 Å.", "HSE06 often falls short in a gap this wide. DD-RSH-CAM, a hybrid whose exact exchange follows the crystal's screening in r²SCAN, puts the band edges 7.7 eV apart, by our DFT code and without spin–orbit coupling. In oxides that is often 0.5 eV or more too wide. With its edges in place of HSE06's, the same defects would give a p-type limit of 2.12 eV and an n-type limit of 0.85 eV. In our tests on four oxides and nitrides, published n-type limits lay within about 0.2 eV of DD-RSH-CAM's, and three p-type ones between the two hybrids'.", "O on Sr (2+), O on Be (4+) and O on Be (3+) are left out, since each doesn't hold that charge here, and takes electrons from the valence band or from distant atoms. Sr on O (2−) and Sr on O (−) are left out, since each doesn't hold that charge here, and gives electrons to the conduction band or to distant atoms. Whether a defect holds a charge was tested only in PBEsol or r²SCAN, so a state that is left out might be held with the Fermi level between r²SCAN's band edge and HSE06's. The p-type limit lies beyond r²SCAN's own band edge, so such a state could pin the Fermi level sooner. One of the runs for O on Be (4+) gave no usable energy, so a cheaper form may have been missed. A hole or an electron in a wide orbital that is made of a band's own states is taken to move with that band's edge from r²SCAN to HSE06. The formation energies above include that change, which is 0.81 eV for the Sr vacancy (−, spin 1/2) and 0.81 eV for O on Sr (−, spin 1/2).", "A self-trapped hole in the perfect crystal, which isn't counted here, costs nothing with the Fermi level 0.70 eV above the valence-band top, so by this method it pins the Fermi level there first."]}, "run_times": {"this_property": ["Our DFT code, r²SCAN single point (16 atoms, 75 k-points): 10 s on 4 vCPUs (AMD EPYC).", "Our DFT code, HSE06 single point with band energies (16 atoms, 48 k-points, bands at 1 k-point): 12 s on 16 vCPUs (AMD EPYC).", "Our DFT code, r²SCAN single point with band energies (16 atoms, 196 k-points, bands at 4 k-points): 14 s on 4 vCPUs (Intel Xeon).", "Our DFT code, r²SCAN DFPT Γ-point phonons, permittivity and Born charges with their ground state (16 atoms, 75 k-points, further k-points of its own for the field's response): 21 s on 16 vCPUs (AMD EPYC).", "pydefect, finite-size charge corrections, 111 runs: 2 to 4 s each on 4 vCPUs, summing to 4.9 min.", "Our DFT code, r²SCAN DFPT permittivity and Born charges with their ground state (16 atoms, 75 k-points, further k-points of its own for the field's response): 9 s on 4 vCPUs (AMD EPYC 9R45).", "Our DFT code, RPA@r²SCAN dielectric matrix at one q-point with its ground state (16 atoms, 4 k-points, 678 empty bands, 150 eV screening cutoff): 9 s on 16 vCPUs (Intel Xeon).", "Our DFT code, DD-RSH-CAM single point (16 atoms, 48 k-points): 16 s on 16 vCPUs (Intel Xeon).", "Our DFT code, DD-RSH-CAM's screened stand-in single point with band energies (16 atoms, 48 k-points, bands at 1 k-point): 26 s on 16 vCPUs (Intel Xeon).", "Its runs, timed or not, include those on the perfect crystal, and any on an element, but not those behind its hull of competing phases."]}}